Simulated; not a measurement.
{"formula": "Zr3CuS", "space_group": "Cmcm", "property": "plasma frequency and Fermi velocity", "method": {"name": "r²SCAN", "program": "The DFT code and BoltzTraP2 26.3.1", "known_error": "In our tests on 28 metals, its plasma frequencies missed the measured ones by 13% in the median and were mostly too high, most of all in the magnets Fe and FeSn, at 1.7 and 2.6 times the measured."}, "notes": ["BoltzTraP2 interpolated the bands from 1310 irreducible k-points. The sums over the Fermi surface are at 300 K, without spin–orbit coupling. The plasma frequency is Drude's, unscreened. All electrons are taken to have one mean free path λ, which isn't calculated. Correlations that make electrons heavier are left out."], "structure": {"cell": {"a": 3.59, "b": 11.437, "c": 9.356}, "sites": [["Zr", "4c", 0, 0.0739, 0.25], ["Zr", "8f", 0, 0.3554, 0.0683], ["Cu", "4c", 0, 0.7498, 0.25], ["S", "4a", 0, 0, 0]], "relaxed_in": "r²SCAN", "starting_structure": "a calculated one from the Open Quantum Materials Database"}, "values": {"plasma_frequency_eV": 2.7, "rms_fermi_velocity_1e5_m_per_s": 2.31, "resistivity_times_mean_free_path_1e-16_ohm_m2": 16.9, "lowest_plasma_frequency_eV": 2.09, "highest_plasma_frequency_eV": 3.41, "resistivity_times_mean_free_path_along_best_axis_1e-16_ohm_m2": 11.5, "resistivity_times_mean_free_path_along_worst_axis_1e-16_ohm_m2": 26.5}, "ground_state": {"method": "r²SCAN", "program": "dft", "energy_above_hull_meV_per_atom": 18, "magnetic_order": "none"}, "notes_on_the_results": {"notes": ["The plasma frequency is 3.41 eV along a, 2.40 along c and 2.09 along b, with a root mean square of 2.70. On their own k-mesh, these sums have 1.00 states per eV and atom at the Fermi level.", "The resistivity times λ is 11.5 × 10⁻¹⁶ Ω m² along a, 18.9 along c and 26.5 along b, with a harmonic mean of 16.9."]}, "run_times": {"this_property": ["r²SCAN single point with band energies, 7 runs (10 atoms, 288 k-points): from 12 s (bands at 88 k-points) to 38 s (bands at 1,310 k-points) on 16 vCPUs (AMD EPYC), summing to 2.4 min.", "BoltzTraP2, band interpolation and Boltzmann transport, 4 runs (10 atoms, 8 bands): from 3 s (88 irreducible k-points) to 12 s (1,310 irreducible k-points) on 4 vCPUs (AMD EPYC), summing to 23 s.", "Together these used 40 vCPU-minutes."]}}